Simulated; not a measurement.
{"formula": "BaCoIrAs2", "space_group": "I-4m2", "property": "magnetic moments under pressure", "method": {"name": "r²SCAN, from cells of slightly less and more volume with the shape and atoms relaxed, at 0 K", "program": "dft", "known_error": "In our tests of r²SCAN on three strongly magnetic metals, the net moment's fall with pressure was within 12% of the measured one in two of them, but three times too small in YFe₂, and in 29 crystals whose d ln m/d ln V was 1 or more, another meta-GGA found no magnetic order in half, and typically differed by a factor of two in the rest."}, "notes": ["The values leave out spin–orbit coupling.", "The remaining notes are on the crystal's structure and ground state.", "r²SCAN puts the magnetic metals Cr, Fe and Co too low in energy beside many of their compounds, so one that has been made can seem unstable, most of all where that element is among its competing phases.", "r²SCAN can give a metal moments that are too large, or that the real one lacks, and can choose the wrong order."], "structure": {"cell": {"a": 4.088, "c": 12.569}, "sites": [["Ba", "2a", 0, 0, 0], ["Co", "2c", 0, 0.5, 0.25], ["Ir", "2d", 0, 0.5, 0.75], ["As", "4e", 0, 0, 0.3506]], "relaxed_in": "r²SCAN", "starting_structure": "a calculated one from the Alexandria database"}, "values": {"log_moment_slope_with_log_volume": 1.43, "hydrostatic_bulk_modulus_GPa": 76.1}, "ground_state": {"method": "r²SCAN", "program": "dft", "energy_above_hull_meV_per_atom": 22, "magnetic_order": "antiferromagnetic"}, "notes_on_the_results": {"notes": ["With 2% less and more volume (steps of 0.02 in ln V), and the shape and atoms relaxed, in the same magnetic order, the pressure changes by +1.59 and −1.45 GPa, which is a bulk modulus of 76.1 GPa. Each 1% of volume changes a by 0.30% and c by 0.40%.", "The integral of the spin density's size, which is 0.35 μB per atom, changes by −2.92% when squeezed and by +2.80% when stretched, so d ln m/d ln V is 1.43."]}, "run_times": {"this_property": ["r²SCAN relaxation in a fixed cell, 6 runs (10 atoms, 432 k-points, spin-polarised): from 17 s (1 step) to 3.3 min (3 steps) on 16 vCPUs, summing to 7.0 min."]}}